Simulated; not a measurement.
{"formula": "Si", "space_group": "Fd-3m", "property": "point defect", "of": {"defect": "interstitial W"}, "method": {"name": "r²SCAN supercell at one k-point, searched from several starting structures in PBEsol, corrected for its size, and set against HSE06's band edges, with the energies of the states that are stable or nearly so from a larger supercell of 128 atoms", "program": "VASP 6.6.1, with our DFT code for the band edges and the permittivity, our DFT code for the search for higher spins, and pydefect 0.10.1 for the correction", "known_error": "This sort of defect wasn't checked systematically, but donors' levels deeper than 0.1 eV were 0.4 eV from measured ones on average, and anion vacancies' 0.6 eV; formation energies were 0.5 eV off for Schottky and Frenkel pairs, nearly all in halides, and a like calculation of neutral oxygen vacancies was 0.8 eV off; those tests had no larger supercell."}, "notes": ["Where W has a partly filled d or f shell, its levels are less sure, since r²SCAN misplaces such a shell."], "values": {"host_band_gap_eV": 1.15, "stable_charges": null, "transition_levels": [{"charges": "+1/0", "above_valence_band_eV": 0.46, "below_conduction_band_eV": 0.69}], "formation_energy_with_fermi_level_at_valence_band_top_eV": {"+1": 3.8, "0": 4.25, "-1": 5.55, "-2": 7.41}, "formation_energy_with_fermi_level_in_mid_gap_eV": 4.25, "growth_for_these_energies": {"favours_the_defect": "most", "chemical_potentials_from_elements_at_0_K_eV": {"W": -0.94}, "in_equilibrium_with": ["solid WSi₂ from the Materials Project"]}, "unpaired_electrons": {"+1": 1, "0": 0}, "capture_of_a_carrier": {"charge_before": 1, "captures": "electron", "zero_phonon_line_eV": 0.69, "relaxation_energy_eV": 0.09, "mean_phonon_energy_meV": null, "huang_rhys_factor": null, "classical_barrier_to_nonradiative_capture_eV": null, "emission_peak_if_radiative_eV": 0.6, "emission_width_at_300_K_eV": 0.17}}, "measured": ["Measured on Si (Fd-3m): defect level above the valence band 0.4 eV (for W, donor, interstitial W, DLTS).", "Measured on Si (Fd-3m): defect level above the valence band 0.4 eV (for W, donor, probably interstitial)."], "structure": {"origin_choice": 2, "cell": {"a": 5.444}, "sites": [["Si", "8a", 0.125, 0.125, 0.125]], "relaxed_in": "r²SCAN", "starting_structure": "a measured one from the Crystallography Open Database"}, "ground_state": {"method": "r²SCAN", "program": "our DFT code", "energy_above_hull_meV_per_atom": 0, "magnetic_order": "none"}, "notes_on_the_results": {"notes": ["Charges from +4 to −2 were calculated, in a supercell of 54 atoms whose images lie 11.5 Å apart. There, at one mean-value k-point, away from Γ, VASP relaxed 19 defect structures with PBEsol, and then, with r²SCAN, the best at each charge that the defect held. A relaxation stops, often at its first step in the second functional, once it is predicted to gain under 4 meV more in the first or 8 meV in the second, and that gain is counted. One that runs out of steps may have up to 50 meV left. The size correction (after Kumagai and Oba) uses a static permittivity of 11.7.", "Aligned by the mean electrostatic potential, HSE06's valence-band top lies 0.27 eV below r²SCAN's, and its conduction-band bottom 0.09 eV above r²SCAN's, whose gap is 0.79 eV with the supercell's settings. Unless it is said below, a deep level stays put while those edges move, so its depth changes by that edge's shift.", "With r²SCAN, VASP also relaxed the states that are stable or nearly so in a larger supercell, of 128 atoms whose images lie 15.4 Å apart, and corrected them likewise. That changed their energies by −0.05 eV at +2, +0.02 eV at +1, −0.01 eV at 0 and −0.04 eV at −1. The results include those changes, while the structures, the relaxation that follows a capture and any other state's energy are the first cell's. Counting from the valence-band top, the first cell alone gave (+1/0) at 0.49 eV.", "No negative state was found to be stable in the gap (though the crossing (0/−1) lies only 0.15 eV inside the conduction band).", "At a charge of +1, with one unpaired electron and 56% of the atoms' spin on one W, it has 10 Si at 2.40 to 2.80 Å. At a charge of 0, it has 10 Si at 2.40 to 2.78 Å.", "From its element at 0 K, whatever else that would form, it costs 0.94 eV less.", "Where a closed shell's last filled and first empty orbitals lay close in energy and were at least partly localised, our DFT code relaxed it in r²SCAN both without spin and as a triplet, in the first supercell. For the charge of 0, where they lay 0.76 eV apart, the triplet lies 0.54 eV higher than the closed shell once the spread carriers have moved with the band edges (0.45 eV higher before). For the charge of −2, where they lay 0.18 eV apart, the triplet was then relaxed in VASP too, and there it lies 0.08 eV lower than the closed shell once the spread carriers have moved with the band edges (no higher or lower before), and so takes its place. So the spin at −2 is unsure in r²SCAN. The same test on that triplet gave a quintet, which puts an electron into the conduction band, and so isn't counted as a state of the defect; its total energy is 0.61 eV higher than the triplet's. The spins' order may differ in the larger supercell, where they weren't compared. No state with opposed spins and no net moment was sought.", "At a charge of +1 the defect can capture an electron from the conduction-band bottom, which frees 0.69 eV. The atoms then move, and give 0.09 eV to phonons, so the emission peaks at 0.60 eV. By the forces that set off that motion, the phonons' mean energy is 36 meV, and so the Huang–Rhys factor is 2.4. That makes the band 0.13 eV wide at half its height in the cold, and 0.17 eV at 300 K. The two states' parabolas cross 1.1 eV up, which is the classical barrier to capture without light. Any error in HSE06's gap passes into these energies. The atoms' path between the two charges isn't known, so the phonons' energy, the Huang–Rhys factor and the barrier can't be trusted. In our tests in GaN, this method's emission peaks were 0.15 to 0.9 eV too low.", "This method gives each carrier all of its band edge's move from r²SCAN to HSE06, or none of it, though a carrier may really take a part. Carriers that several atoms near the defect share, or that spread widely only in the larger supercell, are given none, which may leave the calculated state too low at a charge of +4, +3, +2 and +1. Carriers in a wide orbital are given all of it, which raises the calculated state by 0.5 eV at a charge of +4, 0.5 eV at +3, 0.3 eV at +2 and 0.1 eV at −2, and may be too much. So the energy at a charge of +4, +3 or +2 turns on that, and isn't settled. That leaves the list of stable charges unsettled.", "These numbers aren't settled, and are only for information. The charges that came out stable are +1 and 0. With the Fermi level at the valence-band top, the formation energy came out at 5.49 eV at a charge of +4, 4.65 eV at +3 and 4.04 eV at +2.", "At a charge of −2, where it isn't stable, the last carriers may be the band's own, which only so small a cell holds near the defect. Each charge's spin was chosen in PBEsol, unless a triplet was run as above, and at a k-point that splits degenerate levels, so a higher one may be the true one. Only the nearest neighbours are listed, so longer bonds may be left out.", "The remaining notes are on the crystal's structure and ground state.", "At its size, the gap in r²SCAN is typically 20 to 40% too narrow, by our tests, and can be under half the real one."]}, "run_times": {"this_property": ["Our DFT code, r²SCAN single point (2 atoms, 6×6×6 k-mesh): 5 s on 4 vCPUs (Intel Xeon).", "Our DFT code, HSE06 single point with band energies (2 atoms, 7×7×7 k-mesh, bands at 3 k-points): 4 s on 16 vCPUs (Intel Xeon).", "Our DFT code, r²SCAN single point with band energies (2 atoms, 432 k-points, bands at 4 k-points): 5 s on 4 vCPUs (Intel Xeon).", "Our DFT code, r²SCAN DFPT Γ-point phonons, permittivity and Born charges with their ground state (2 atoms, 7×7×7 k-mesh, 12×12×12 k-mesh for the density and further k-points of its own for the field's response): 14 s on 4 vCPUs (Intel Xeon).", "pydefect, finite-size charge corrections, 29 runs: 2 to 4 s each on 4 vCPUs, summing to 64 s.", "Our DFT code, r²SCAN relaxation of a supercell's atoms, to compare its spins, 6 runs (55 atoms, 1 k-point): from 31 s (3 steps) to 2.9 min (spin-polarised, 5 steps) on 4 vCPUs (Intel Xeon), summing to 8.9 min.", "Its runs, timed or not, include those on the perfect crystal, and any on an element, but not those behind its hull of competing phases."]}}